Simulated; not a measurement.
{"formula": "CaRhAl11", "space_group": "C2/m", "property": "plasma frequency and Fermi velocity", "method": {"name": "r²SCAN", "program": "The DFT code and BoltzTraP2 26.3.1", "known_error": "In our tests on 28 metals, its plasma frequencies missed the measured ones by 13% in the median and were mostly too high, most of all in the magnets Fe and FeSn, at 1.7 and 2.6 times the measured."}, "notes": ["BoltzTraP2 interpolated the bands from 5863 irreducible k-points. The sums over the Fermi surface are at 300 K, without spin–orbit coupling. The plasma frequency is Drude's, unscreened. All electrons are taken to have one mean free path λ, which isn't calculated. Correlations that make electrons heavier are left out."], "values": {"plasma_frequency_eV": 5.66, "rms_fermi_velocity_1e5_m_per_s": 7.75, "resistivity_times_mean_free_path_1e-16_ohm_m2": 12.8, "lowest_plasma_frequency_eV": 4.44, "highest_plasma_frequency_eV": 6.73, "resistivity_times_mean_free_path_along_best_axis_1e-16_ohm_m2": 9.26, "resistivity_times_mean_free_path_along_worst_axis_1e-16_ohm_m2": 18.8}, "structure": {"cell": {"a": 5.189, "b": 12.719, "c": 7.109, "beta": 110.53}, "sites": [["Ca", "2a", 0, 0, 0], ["Rh", "2d", 0, 0.5, 0.5], ["Al", "2c", 0, 0, 0.5], ["Al", "4e", 0.25, 0.25, 0], ["Al", "8j", 0.1077, 0.3907, 0.227], ["Al", "8j", 0.1808, 0.1748, 0.3582]], "relaxed_in": "r²SCAN", "starting_structure": "a calculated one from the Alexandria database"}, "ground_state": {"method": "r²SCAN", "program": "dft", "energy_above_hull_meV_per_atom": 54, "magnetic_order": "none"}, "notes_on_the_results": {"notes": ["The plasma frequency is 6.73 eV at 14° from the normal to the ab plane, 5.57 at 14° from a and 4.44 along b, with a root mean square of 5.66. On their own k-mesh, these sums have 0.34 states per eV and atom at the Fermi level.", "The resistivity times λ is 9.26 × 10⁻¹⁶ Ω m² at 16° from the normal to the ab plane, 13.7 at 16° from a and 18.8 along b, with a harmonic mean of 12.8."]}, "run_times": {"this_property": ["r²SCAN single point with band energies, 13 runs (13 atoms, 240 k-points): from 8 s (bands at 296 k-points) to 26 s (bands at 1,466 k-points) on 16 vCPUs, summing to 3.6 min.", "BoltzTraP2, band interpolation and Boltzmann transport, 4 runs (13 atoms, 7 bands): from 6 s (114 irreducible k-points) to 28 s (2,051 irreducible k-points) on 4 vCPUs (AMD EPYC), summing to 55 s.", "BoltzTraP2, band interpolation and Boltzmann transport (13 atoms, 7 bands, 5,863 irreducible k-points): 89 s on 32 vCPUs (Intel Xeon).", "Together these used 1.8 vCPU-hours."]}}